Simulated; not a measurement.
{"formula": "C6H14ClNO5", "space_group": "P2_1", "property": "Bader charges", "method": {"name": "r²SCAN+rVV10, with Bader's analysis of the density", "program": "our DFT code", "known_error": "In our tests on over 100 crystals, our DFT code's and VASP's mean charges of an element differed by 0.01 e in the median, and by about 0.3 e at most, in perchlorates, where our DFT code's match a calculation with all the electrons."}, "notes": ["Sites are numbered by element in the order of the structure's list, and are given only where an element's atoms differ by 0.05 e or more.", "A Bader charge is not an oxidation state: in a salt it's usually smaller, and in an alloy it also counts how the atoms share the space.", "Our own script averages the atoms' charges, and gives any maximum of the density on a bond between two like atoms of a non-metal or metalloid to those atoms.", "The remaining notes are on the crystal's structure and ground state.", "In a crystal of molecules, the gap in r²SCAN+rVV10 was typically 35 to 45% narrower than by G₀W₀ in our tests."], "values": {"mean_charges_e": {"C": 0.57, "H": 0.31, "O": -1.17, "N": -1.16, "Cl": -0.75}, "charges_of_unlike_sites_e": {"C1": 1.08, "C2": 0.5, "C3": 0.46, "C4": 0.31, "C5": 0.54, "C6": 0.52, "H1": 0.05, "H2": 0.07, "H3": 0.6, "H4": 0.53, "H5": 0.07, "H6": 0.64, "H7": 0.06, "H8": 0.07, "H9": 0.5, "H10": 0.48, "H11": 0.03, "H12": 0.06, "H13": 0.6, "H14": 0.6, "O1": -1.18, "O2": -1.12, "O3": -1.19, "O4": -1.18, "O5": -1.18}, "mean_basin_volumes_Å3": {"C": 6.1, "H": 4.2, "O": 15.8, "N": 12.2, "Cl": 33.9}}, "structure": {"cell": {"a": 6.947, "b": 9.087, "c": 7.634, "beta": 111.44}, "sites": [["C", "2a", 0.005, 0, 0.4309], ["C", "2a", 0.1009, 0.7715, 0.0743], ["C", "2a", 0.1527, 0.8861, 0.2281], ["C", "2a", 0.2088, 0.9857, 0.598], ["C", "2a", 0.3587, 0.8575, 0.3894], ["C", "2a", 0.3942, 0.9779, 0.5371], ["H", "2a", 0.0476, 0.2988, 0.0351], ["H", "2a", 0.1262, 0.4821, 0.5241], ["H", "2a", 0.1462, 0.6551, 0.7294], ["H", "2a", 0.1045, 0.122, 0.767], ["H", "2a", 0.1586, 0.9934, 0.1642], ["H", "2a", 0.215, 0.5787, 0.1954], ["H", "2a", 0.2206, 0.7727, 0.013], ["H", "2a", 0.2027, 0.8854, 0.6744], ["H", "2a", 0.2539, 0.208, 0.6671], ["H", "2a", 0.3606, 0.1003, 0.8503], ["H", "2a", 0.3505, 0.751, 0.454], ["H", "2a", 0.4109, 0.0828, 0.4735], ["H", "2a", 0.4291, 0.3635, 0.245], ["H", "2a", 0.4698, 0.4418, 0.7389], ["O", "2a", -0.0017, 0.1397, 0.3531], ["O", "2a", 0.0112, 0.3861, 0.6995], ["O", "2a", 0.0804, 0.6271, 0.1388], ["O", "2a", 0.4205, 0.4581, 0.3036], ["O", "2a", 0.4758, 0.3485, 0.6764], ["N", "2a", 0.2332, 0.1113, 0.7275], ["Cl", "2a", 0.4765, 0.6594, 0.8493]], "relaxed_in": "r²SCAN+rVV10", "starting_structure": "a measured one from the Crystallography Open Database"}, "ground_state": {"method": "r²SCAN+rVV10", "program": "our DFT code", "energy_above_hull_meV_per_atom": 180, "magnetic_order": "none"}, "run_times": {"this_property": ["Our DFT code, r²SCAN+rVV10 single point with Bader charges (54 atoms, 90 k-points): 27 s on 16 vCPUs (AMD EPYC)."]}}